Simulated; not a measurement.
{"material": "amorphous Zr₇₆Al₂₄ oxide", "family": "amorphous high-κ oxides", "design": {"base": "Zr", "second": "Al", "second_percent": 24, "third": null, "third_percent": 0, "fourth": null, "fourth_percent": 0, "nitrogen": 0}, "nominal_atomic_percent": {"Al": 8.33, "O": 65.28, "Zr": 26.39}, "method": "One cell of this glass, which learned potentials quenched from the melt and DFT then relaxed. One cell's values scatter about the glass's. Springs kept the hot anions from pairing. So fast a quench leaves more disorder than a real glass has, and the composition may really crystallise or unmix. VASP then calculated the cells in r²SCAN+rVV10 at one k-point, without spin. A cell counts as relaxed if no force is over 0.15 eV/Å. A learned potential proposes how the ions follow a strain or a field, and directions in which it slides are pinned. That can leave one cell's modulus a fifth too high. The moduli are Voigt's averages, an upper bound. Neighbours are counted within 1.32 times the cation's usual distance to its three nearest anions, and their means are over the cations. The mean bond length averages each kind of bond's median. The formation energy is from the elements' crystals and molecules, whose runs had their own cutoff and k-meshes, with no correction. The electrons' responses are plain r²SCAN's. The spectrum is of independent electrons on a finer mesh, with the empty bands raised by HSE06's shift. Tauc's line is fitted where α is 30,000 to 200,000 per cm, and no gap is given where it ends well below the cells' lowest transitions. The index is at 633 nm, from ε∞ in a finite field, with that spectrum's dispersion.", "check_against_measurements": {"summary": "Against measurements on dense films and bulk glasses of oxides and oxynitrides, this method's mean error, and its root-mean-square error in a change, were: density 1% low and 5% (45 cases); Young's modulus 18% low and 21% (29 cases); index 1% high and 3% (34 cases); dielectric constant κ 3% low and 37% (76 cases); Tauc gap 13% low and 23% (31 cases, and 1 with no value). Over amorphous materials of all sorts, they were 1% high and 2% for 50 bond lengths, and 1% high and 13% for 53 coordination numbers. No formation energy or thermal conductivity was compared.", "properties": {"density": {"bar": "met", "least_change_taken_as_resolved": "12%"}, "Young's modulus": {"bar": "missed, with an error in a change of 21% (23% among films), against a bar of 11% and 64% for predicting no change", "least_change_taken_as_resolved": "26%"}, "refractive index": {"bar": "missed, with an error in a change of 4.1% among films, against a bar of 3.5% and 19% for predicting no change", "least_change_taken_as_resolved": "7%"}, "dielectric constant κ": {"bar": "missed, with an error in a change of 37% (45% among films), against a bar of 15% and 90% for predicting no change", "least_change_taken_as_resolved": "57%"}, "Tauc gap": {"bar": "missed, with an error in a change of 23%, against a bar of 9% and 39% for predicting no change", "least_change_taken_as_resolved": "26%"}, "mean bond length": {"bar": "missed, with an error in a change of 2.7% among films, against a bar of 2% and 22% for predicting no change", "least_change_taken_as_resolved": "4%"}, "mean coordination number": {"bar": "missed, with an error in a change of 13% (15% among films), against a bar of 10% and 69% for predicting no change", "least_change_taken_as_resolved": "17%"}}}, "known_limit": "In the comparison with measurements, five of nine films with much La or Zr had a calculated κ of 1.6 to 1.8 times the measured one, though two of LaLuO₃ had a third too little. So a rise in κ that comes from adding either may not be real.", "atoms_in_the_cell": {"Al": 8, "O": 64, "Zr": 26}, "density_g_per_cm3": 5.149, "youngs_modulus_gpa": 147.104, "mean_coordination": 6.206, "mean_bond_length_angstrom": 2.078, "formation_energy_ev_per_atom": -3.585, "static_dielectric_constant": 19.975, "refractive_index": 2.114, "tauc_gap_ev": 5.221, "bulk_modulus_gpa": 131.771, "shear_modulus_gpa": 55.978, "electronic_dielectric_constant": 4.326, "hse06_gap_between_levels_at_gamma_ev": 5.072, "failures": [], "structure_from_the_learned_potential": {"cubic_cell_side_angstrom": 10.53, "positions_angstrom": {"Al": [[7.921, 4.419, 4.081], [8.277, 9.111, 4.653], [8.683, 2.383, 1.813], [0.303, 3.207, 3.96], [5.587, 2.563, 4.989], [8.433, 2.072, 9.366], [8.938, 10.374, 1.216], [4.047, 10.369, 5.738]], "O": [[3.755, 2.522, 0.67], [7.718, 0.293, 7.569], [7.565, 0.95, 1.798], [2.247, 6.642, 8.345], [5.055, 1.193, 6.273], [7.802, 5.743, 2.914], [4.685, 9.529, 4.34], [6.108, 4.054, 0.977], [9.085, 3.319, 3.268], [9.991, 1.262, 1.805], [2.269, 7.124, 3.89], [5.445, 10.438, 10.084], [6.648, 6.668, 0.923], [8.186, 8.883, 0.409], [2.531, 0.415, 6.388], [0.377, 4.355, 9.263], [8.442, 4.758, 5.717], [1.264, 8.136, 6.076], [6.74, 2.418, 8.905], [4.915, 3.781, 7.25], [3.359, 4.32, 9.385], [8.989, 0.559, 10.04], [1.567, 1.205, 0.176], [3.809, 6.458, 6.226], [1.091, 4.787, 4.181], [7.663, 8.819, 3.014], [1.525, 2.345, 8.155], [9.073, 2.53, 7.787], [4.737, 9.197, 6.89], [3.479, 6.947, 1.485], [8.407, 5.057, 8.426], [7.278, 8.32, 5.889], [1.293, 6.403, 0.273], [10.167, 10.42, 7.47], [1.973, 9.683, 3.645], [9.181, 6.313, 0.2], [1.347, 3.907, 1.476], [0.531, 8.503, 9.216], [6.385, 6.082, 6.703], [2.436, 9.27, 1.036], [6.81, 8.867, 8.694], [4.562, 7.338, 9.492], [7.207, 2.555, 5.821], [5.123, 7.079, 3.71], [3.753, 2.826, 4.937], [6.157, 4.157, 4.065], [8.588, 3.208, 0.247], [1.498, 2.033, 3.35], [5.396, 1.742, 3.408], [9.801, 10.044, 4.88], [0.063, 6.858, 2.63], [10.361, 2.517, 5.538], [3.404, 0.621, 2.15], [2.19, 4.259, 6.671], [5.266, 9.177, 1.735], [9.061, 7.548, 8.132], [4.127, 1.591, 8.755], [3.722, 4.595, 2.635], [0.062, 5.775, 6.931], [10.177, 9.332, 2.126], [5.963, 5.024, 9.127], [2.878, 9.633, 9.021], [7.405, 0.199, 4.723], [9.289, 7.502, 4.792]], "Zr": [[0.199, 3.676, 7.307], [0.044, 6.407, 9.092], [7.026, 4.015, 7.279], [6.263, 10.51, 3.039], [1.42, 9.547, 7.538], [3.563, 8.569, 2.783], [3.481, 0.414, 0.033], [5.767, 0.108, 8.064], [3.245, 2.453, 6.966], [1.84, 6.058, 5.767], [8.828, 9.452, 8.777], [5.56, 5.475, 2.507], [7.626, 5.074, 10.37], [8.74, 7.341, 1.96], [8.878, 1.096, 6.031], [4.167, 5.756, 8.125], [5.07, 3.245, 9.851], [0.481, 8.41, 4.06], [1.219, 0.342, 2.107], [2.599, 7.783, 10.127], [3.448, 2.57, 2.919], [1.78, 3.193, 10.201], [8.471, 6.653, 6.469], [1.808, 5.737, 2.212], [5.405, 7.624, 5.628], [6.076, 8.409, 10.501]]}}, "structure_relaxed_by_dft": {"cubic_cell_side_angstrom": 10.522, "positions_angstrom": {"Al": [[7.911, 4.409, 4.074], [8.247, 9.112, 4.623], [8.667, 2.382, 1.807], [0.306, 3.196, 3.956], [5.578, 2.585, 4.983], [8.431, 2.069, 9.354], [8.917, 10.362, 1.206], [4.05, 10.378, 5.729]], "O": [[3.756, 2.501, 0.681], [7.718, 0.294, 7.539], [7.543, 0.956, 1.777], [2.247, 6.626, 8.348], [5.055, 1.209, 6.266], [7.808, 5.708, 2.876], [4.674, 9.527, 4.337], [6.119, 4.024, 0.992], [9.082, 3.306, 3.267], [9.97, 1.256, 1.798], [2.281, 7.112, 3.912], [5.468, 10.45, 10.092], [6.627, 6.656, 0.916], [8.177, 8.871, 0.403], [2.535, 0.424, 6.381], [0.385, 4.347, 9.257], [8.432, 4.766, 5.706], [1.242, 8.133, 6.084], [6.734, 2.378, 8.893], [4.927, 3.782, 7.245], [3.366, 4.295, 9.379], [8.98, 0.555, 10.022], [1.575, 1.194, 0.185], [3.817, 6.46, 6.238], [1.094, 4.773, 4.181], [7.612, 8.818, 2.991], [1.522, 2.328, 8.15], [9.056, 2.539, 7.779], [4.735, 9.212, 6.885], [3.477, 6.935, 1.486], [8.421, 5.048, 8.44], [7.273, 8.333, 5.884], [1.287, 6.385, 0.279], [10.171, 10.425, 7.46], [1.951, 9.67, 3.646], [9.173, 6.332, 0.202], [1.351, 3.892, 1.485], [0.531, 8.502, 9.205], [6.397, 6.092, 6.714], [2.408, 9.255, 1.048], [6.799, 8.876, 8.68], [4.563, 7.32, 9.491], [7.202, 2.565, 5.804], [5.124, 7.081, 3.711], [3.738, 2.837, 4.935], [6.144, 4.173, 4.073], [8.596, 3.201, 0.238], [1.49, 2.014, 3.345], [5.39, 1.762, 3.404], [9.781, 10.019, 4.881], [0.089, 6.858, 2.623], [10.357, 2.521, 5.536], [3.403, 0.599, 2.172], [2.2, 4.261, 6.684], [5.234, 9.172, 1.716], [9.048, 7.541, 8.112], [4.125, 1.587, 8.757], [3.726, 4.589, 2.626], [0.059, 5.768, 6.914], [10.136, 9.314, 2.126], [5.972, 5.006, 9.134], [2.892, 9.616, 9.027], [7.399, 0.216, 4.687], [9.232, 7.493, 4.715]], "Zr": [[0.201, 3.667, 7.307], [0.034, 6.396, 9.091], [7.036, 4.022, 7.275], [6.231, 10.51, 3.018], [1.432, 9.555, 7.537], [3.55, 8.558, 2.786], [3.498, 0.394, 0.052], [5.775, 0.14, 8.063], [3.251, 2.456, 6.968], [1.85, 6.051, 5.775], [8.83, 9.445, 8.752], [5.55, 5.485, 2.499], [7.633, 5.069, 10.383], [8.748, 7.347, 1.977], [8.868, 1.097, 6.014], [4.179, 5.742, 8.134], [5.082, 3.228, 9.863], [0.482, 8.39, 4.08], [1.207, 0.327, 2.102], [2.596, 7.766, 10.126], [3.439, 2.565, 2.917], [1.779, 3.181, 10.197], [8.47, 6.662, 6.441], [1.81, 5.726, 2.219], [5.397, 7.634, 5.635], [6.083, 8.405, 10.492]]}}, "run_times": ["melt and quench on the learned potential PET-MAD-S 1.6 (with VASP's single points, to correct its pressure), 6 runs (98 atoms): 3,618 to 10,490 s each on 4 vCPUs (AMD EPYC, Intel Xeon).", "r²SCAN+rVV10 relaxation in VASP, 6 runs (98 atoms): 226 to 1,088 s each on 16 vCPUs (AMD EPYC, Intel Xeon).", "r²SCAN response to a field in VASP, 4 runs (98 atoms): 943 to 1,589 s each on 16 vCPUs (AMD EPYC, Intel Xeon).", "r²SCAN+rVV10 force constants in VASP, 4 runs (98 atoms): 369 to 533 s each on 16 vCPUs (Intel Xeon).", "r²SCAN+rVV10 elastic constants in VASP, 6 runs (98 atoms): 592 to 1,111 s each on 16 vCPUs (AMD EPYC, Intel Xeon).", "HSE06 levels in VASP, 4 runs (98 atoms): 139 to 273 s each on 16 vCPUs (AMD EPYC, Intel Xeon).", "r²SCAN optical spectrum in VASP, 4 runs (98 atoms): 557 to 1,807 s each on 16 vCPUs (AMD EPYC, Intel Xeon)."]}